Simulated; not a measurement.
{"formula": "ZnSnF6", "space_group": "Fm-3m", "property": "refractive index and optical absorption", "method": {"name": "r²SCAN by independent particles, moved to HSE06's gap, without excitons, local fields, phonons or spin–orbit coupling", "program": "dft", "known_error": "In our tests on 54 crystals with direct gaps over 1.2 eV, it missed the refractive index measured below the gap by 3% on average, while Abbe numbers were about a quarter too high, and absorption near the edge was often only half the measured."}, "notes": ["The onsets rest on HSE06's gap, which is too narrow in such halides, and leave out excitons, which lower a real edge and so take back part of that error. In our tests on five, that gap lay from 1.5 eV under the measured edge of absorption to 0.3 above it.", "The remaining notes are on the crystal's structure and ground state.", "The gap of a halide in r²SCAN is typically 25 to 35% too narrow, by our tests."], "caution": "The crystal's structure or ground state is in some doubt; see the notes after the results.", "values": {"refractive_index_at_long_wavelengths": 1.41, "electronic_permittivity": 1.98, "refractive_index_at_589_nm": 1.41, "abbe_number": 75, "onset_of_direct_absorption_at_1_per_μm_eV": 6.86, "onset_above_band_gap_eV": 0.83, "onset_of_direct_absorption_at_10_per_μm_eV": 7.66, "direct_absorption_at_589_nm_per_μm": 0, "efficiency_of_an_ideal_solar_cell_0.5_μm_thick_by_direct_absorption_percent": 0.0}, "structure": {"cell": {"a": 7.951}, "sites": [["Zn", "4a", 0, 0, 0], ["Sn", "4b", 0.5, 0.5, 0.5], ["F", "24e", 0.2526, 0, 0]], "relaxed_in": "r²SCAN", "starting_structure": "a calculated one from the Open Quantum Materials Database"}, "ground_state": {"method": "r²SCAN", "program": "dft", "energy_above_hull_meV_per_atom": 22, "magnetic_order": "none"}, "notes_on_the_results": {"notes": ["Every transition is moved up by 1.66 eV, which makes the least direct gap 6.03 eV, as in HSE06. That is also its band gap.", "The transition across r²SCAN's least direct gap, at Γ, is forbidden or nearly so: its Kane energy 2|p|²/m is under 0.01 eV. The first transition at that point whose mean Kane energy is 1 eV or more lies 1.46 eV higher.", "Direct absorption that is under 1 per μm, but can still matter in a thick piece, begins at the least direct gap of 6.03 eV.", "Up to 13 eV, the mean ε₂, smoothed by 0.1 eV, has peaks of 1.8 at 8.8 eV and 1.1 at 11.5 eV.", "The remaining notes are on the crystal's structure and ground state.", "The crystal lies 22 meV per atom above another structure of this formula, one from the Materials Project in space group R-3."]}, "run_times": {"this_property": ["HSE06 single point (8 atoms, 4×4×4 k-mesh): 7 s on 16 vCPUs (AMD EPYC).", "r²SCAN single point with independent-particle optics, 2 runs (8 atoms, 5×5×5 k-mesh): 5 s (1 k-point for the optics, 16 empty bands) and 20 s (27 empty bands, k·p interpolation between the k-points) on 4 vCPUs (AMD EPYC).", "Together these used 3.5 vCPU-minutes."]}}